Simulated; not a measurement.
{"material": "Sr(001) on MgF₂(110) (rutile structure)", "family": "metal films on ceramics with which they would react", "design": {"metal": "Sr(001)", "substrate": "MgF2(110)"}, "interface": "Sr(001) on MgF₂(110) (rutile structure)", "metal_structure": "fcc", "model": "A clean film on a clean face, at 0 K. It is strained to a common cell with at least six of its atoms to a layer, and never to a smaller one or a multiple of that, even where the two lattices match, so it usually meets the face at many different sites. The work of adhesion is the work to part them, or twice the metal's surface energy if that is less. The contact angle follows from it by the Young–Dupré equation.", "method": "r²SCAN+rVV10 with PAW at 450 eV, in the DFT code. The learned potential PET-MAD searched for the face's reconstruction and the film's placing, and DFT relaxed the lowest that it found, with the ceramic's lower half held and the film's outer layers rigid. There is no dipole correction. Each material's crystal and surface energy, and an insulator's band edges, were calculated once beforehand, and aren't among this design's timed runs.", "check_against_measurements": {"summary": "This method failed its check. On 45 pairs that would react, changes in the work of adhesion were 1.3 J/m² from those of liquid drops, mostly read at second hand, where 0.45 was allowed and predicting none gives 0.94. Under half of the large changes had the right sign. The drops' works were divided by 0.78, for temperature. A real drop lies on the products of its reaction, while this film lies on the unreacted crystal. The angle was not scored, and the height and any barrier are unchecked.", "properties": {}}, "known_limit": "The work to part is the strained film's, while the metal's surface energy is the unstrained one. The contact angle, the cap on the work of adhesion and any interface energy therefore mix the two, and may be biased where the strain changes the film's area by over 5%, as it does in this cell. The size of that bias wasn't calculated.", "work_of_adhesion_J_per_m2": 0.64, "work_to_part_J_per_m2": 0.64, "work_to_part_before_sides_relax_J_per_m2": 0.84, "work_to_part_by_PET_MAD_J_per_m2": 0.5, "given_back_as_sides_relax_J_per_m2": {"film": 0.03, "ceramic": 0.17}, "contact_angle_degrees": 58, "metal_surface_energy_J_per_m2": 0.42, "ceramic_surface_energy_mean_of_both_faces_J_per_m2": 0.91, "first_layer_above_highest_ceramic_atom_angstrom": 2.22, "first_layer_to_nearest_ceramic_atom": {"Sr–F": {"least_angstrom": 2.41, "mean_angstrom": 3.04, "film_atoms": 6, "film_atoms_near_the_least": 4, "near_means_within_angstrom": 0.35}, "Sr–Mg": {"least_angstrom": 3.37, "mean_angstrom": 3.78, "film_atoms": 6, "film_atoms_near_the_least": 2, "near_means_within_angstrom": 0.35}}, "in_the_top_angstrom_of_a_cell_of_the_bare_face": "1 F", "area_angstrom2": 118.7, "film_principal_strains": [0.0625, 0.0121], "angle_as_laid_between_film_shortest_in_plane_bond_and_face_shortest_repeat_degrees": 0.0, "k_mesh": [3, 2, 1], "electron_barrier_with_HSE06_edges_eV": 1.33, "ceramic_HSE06_gap_on_its_mesh_eV": 9.54, "barrier_range_over_the_middle_atoms_eV": 0.84, "barrier_definition": "The bulk's HSE06 conduction edge, lined up on the electrostatic potential at the slab's middle atoms, less the slab's r²SCAN+rVV10 Fermi level. The range is the span of those atoms' line-ups. That span is between single sites of a thin, relaxed slab, and isn't the mean's error. In 173 test designs the innermost atoms alone moved the mean by at most about 0.25 eV.", "bulk_HSE06_and_r2SCAN_edges_seconds_on_16_CPUs": 7, "structure_relaxed_by_PET_MAD": {"cell_angstrom": [[0.0, 9.115, 0.0], [-13.023, 0.0, 0.0], [0.0, 0.0, 31.383]], "elements": ["F", "F", "F", "F", "F", "F", "Mg", "Mg", "Mg", "Mg", "Mg", "Mg", "Mg", "Mg", "Mg", "Mg", "Mg", "Mg", "F", "F", "F", "F", "F", "F", "F", "F", "F", "F", "F", "F", "F", "F", "F", "F", "F", "F", "F", "F", "F", "F", "F", "F", "Mg", "Mg", "Mg", "Mg", "Mg", "Mg", "Mg", "Mg", "Mg", "Mg", "Mg", "Mg", "F", "F", "F", "F", "F", "F", "F", "F", "F", "F", "F", "F", "F", "F", "F", "F", "F", "F", "F", "F", "F", "F", "F", "F", "Mg", "Mg", "Mg", "Mg", "Mg", "Mg", "Mg", "Mg", "Mg", "Mg", "Mg", "Mg", "F", "F", "F", "F", "F", "F", "F", "F", "F", "F", "F", "F", "F", "F", "F", "F", "F", "F", "Sr", "Sr", "Sr", "Sr", "Sr", "Sr", "Sr", "Sr", "Sr", "Sr", "Sr", "Sr", "Sr", "Sr", "Sr", "Sr", "Sr", "Sr", "Sr", "Sr", "Sr", "Sr", "Sr", "Sr"], "positions_angstrom": [[-3.255, 9.11, 5.5], [-9.766, 9.11, 5.5], [-3.255, 3.034, 5.5], [-9.766, 3.034, 5.5], [-3.255, 6.072, 5.5], [-9.766, 6.072, 5.5], [-3.253, 1.515, 6.635], [-9.764, 1.515, 6.635], [-3.253, 4.553, 6.635], [-9.764, 4.553, 6.635], [-3.253, 7.592, 6.635], [-9.764, 7.592, 6.635], [-13.02, 9.112, 6.85], [-6.509, 9.112, 6.85], [-13.02, 3.035, 6.85], [-6.509, 3.035, 6.85], [-13.02, 6.073, 6.85], [-6.509, 6.073, 6.85], [-5.281, 1.516, 6.673], [-11.793, 1.516, 6.673], [-5.281, 4.554, 6.673], [-11.793, 4.554, 6.673], [-5.281, 7.592, 6.673], [-11.793, 7.592, 6.673], [-1.224, 1.516, 6.669], [-7.736, 1.516, 6.669], [-1.224, 4.554, 6.669], [-7.736, 4.554, 6.669], [-1.224, 7.592, 6.669], [-7.736, 7.592, 6.669], [-3.253, 9.112, 8.052], [-9.764, 9.112, 8.052], [-3.253, 3.036, 8.052], [-9.764, 3.036, 8.052], [-3.253, 6.074, 8.052], [-9.764, 6.074, 8.052], [-13.022, 9.114, 8.766], [-6.511, 9.114, 8.766], [-13.022, 3.038, 8.766], [-6.511, 3.038, 8.766], [-13.022, 6.076, 8.766], [-6.511, 6.076, 8.766], [0.0, 1.519, 10.04], [-6.511, 1.519, 10.04], [0.0, 4.557, 10.04], [-6.511, 4.557, 10.04], [0.0, 7.596, 10.04], [-6.511, 7.596, 10.04], [-3.256, 0.0, 10.04], [-9.767, 0.0, 10.04], [-3.256, 3.038, 10.04], [-9.767, 3.038, 10.04], [-3.256, 6.076, 10.04], [-9.767, 6.076, 10.04], [-1.971, 1.519, 10.04], [-8.483, 1.519, 10.04], [-1.971, 4.557, 10.04], [-8.483, 4.557, 10.04], [-1.971, 7.596, 10.04], [-8.483, 7.596, 10.04], [-4.54, 1.519, 10.04], [-11.052, 1.519, 10.04], [-4.54, 4.557, 10.04], [-11.052, 4.557, 10.04], [-4.54, 7.596, 10.04], [-11.052, 7.596, 10.04], [-13.026, 9.121, 11.38], [-6.513, 9.114, 11.361], [-13.026, 3.042, 11.343], [-6.513, 3.038, 11.379], [-13.026, 6.065, 11.357], [-6.513, 6.072, 11.35], [-3.297, 9.142, 12.053], [-9.719, 9.143, 12.052], [-3.281, 3.043, 12.104], [-9.734, 3.044, 12.103], [-3.295, 6.05, 12.055], [-9.72, 6.048, 12.054], [-3.245, 1.512, 13.396], [-9.771, 1.513, 13.395], [-3.245, 4.577, 13.396], [-9.771, 4.577, 13.397], [-3.276, 7.596, 13.252], [-9.738, 7.595, 13.25], [-13.017, 9.114, 13.357], [-6.508, 9.118, 13.27], [-13.021, 3.04, 13.255], [-6.509, 3.035, 13.3], [-13.017, 6.083, 13.294], [-6.508, 6.069, 13.248], [-5.248, 1.51, 13.496], [-11.754, 1.539, 13.439], [-5.249, 4.568, 13.497], [-11.759, 4.555, 13.444], [-5.261, 7.586, 13.451], [-11.735, 7.589, 13.341], [-1.26, 1.537, 13.448], [-7.766, 1.51, 13.502], [-1.255, 4.557, 13.452], [-7.765, 4.568, 13.506], [-1.276, 7.589, 13.36], [-7.753, 7.586, 13.458], [-3.175, 9.035, 14.619], [-9.845, 9.035, 14.616], [-3.172, 3.046, 14.684], [-9.845, 3.045, 14.684], [-3.156, 6.165, 14.636], [-9.865, 6.167, 14.636], [-10.85, 7.669, 16.456], [-6.506, 7.821, 17.319], [-15.186, 7.674, 16.463], [-10.8, 12.306, 16.923], [-6.498, 12.368, 17.353], [-15.231, 12.306, 16.921], [-13.012, 9.997, 19.768], [-8.737, 10.043, 19.96], [-4.263, 10.052, 19.958], [-13.012, 5.514, 19.789], [-8.743, 5.518, 19.932], [-4.254, 5.529, 19.925], [-10.839, 7.78, 22.85], [-6.498, 7.78, 22.85], [-15.18, 7.78, 22.85], [-10.839, 12.338, 22.85], [-6.498, 12.338, 22.85], [-15.18, 12.338, 22.85], [-13.009, 10.059, 25.882], [-8.668, 10.059, 25.882], [-4.328, 10.059, 25.882], [-13.009, 5.502, 25.882], [-8.668, 5.502, 25.882], [-4.328, 5.502, 25.882]]}, "structure_relaxed_by_DFT": {"cell_angstrom": [[0.0, 9.115, 0.0], [-13.023, 0.0, 0.0], [0.0, 0.0, 31.383]], "elements": ["F", "F", "F", "F", "F", "F", "Mg", "Mg", "Mg", "Mg", "Mg", "Mg", "Mg", "Mg", "Mg", "Mg", "Mg", "Mg", "F", "F", "F", "F", "F", "F", "F", "F", "F", "F", "F", "F", "F", "F", "F", "F", "F", "F", "F", "F", "F", "F", "F", "F", "Mg", "Mg", "Mg", "Mg", "Mg", "Mg", "Mg", "Mg", "Mg", "Mg", "Mg", "Mg", "F", "F", "F", "F", "F", "F", "F", "F", "F", "F", "F", "F", "F", "F", "F", "F", "F", "F", "F", "F", "F", "F", "F", "F", "Mg", "Mg", "Mg", "Mg", "Mg", "Mg", "Mg", "Mg", "Mg", "Mg", "Mg", "Mg", "F", "F", "F", "F", "F", "F", "F", "F", "F", "F", "F", "F", "F", "F", "F", "F", "F", "F", "Sr", "Sr", "Sr", "Sr", "Sr", "Sr", "Sr", "Sr", "Sr", "Sr", "Sr", "Sr", "Sr", "Sr", "Sr", "Sr", "Sr", "Sr", "Sr", "Sr", "Sr", "Sr", "Sr", "Sr"], "positions_angstrom": [[-3.255, 9.11, 5.5], [-9.766, 9.11, 5.5], [-3.255, 3.034, 5.5], [-9.766, 3.034, 5.5], [-3.255, 6.072, 5.5], [-9.766, 6.072, 5.5], [-3.253, 1.515, 6.635], [-9.764, 1.515, 6.635], [-3.253, 4.553, 6.635], [-9.764, 4.553, 6.635], [-3.253, 7.592, 6.635], [-9.764, 7.592, 6.635], [-13.02, 9.112, 6.85], [-6.509, 9.112, 6.85], [-13.02, 3.035, 6.85], [-6.509, 3.035, 6.85], [-13.02, 6.073, 6.85], [-6.509, 6.073, 6.85], [-5.281, 1.516, 6.673], [-11.793, 1.516, 6.673], [-5.281, 4.554, 6.673], [-11.793, 4.554, 6.673], [-5.281, 7.592, 6.673], [-11.793, 7.592, 6.673], [-1.224, 1.516, 6.669], [-7.736, 1.516, 6.669], [-1.224, 4.554, 6.669], [-7.736, 4.554, 6.669], [-1.224, 7.592, 6.669], [-7.736, 7.592, 6.669], [-3.253, 9.112, 8.052], [-9.764, 9.112, 8.052], [-3.253, 3.036, 8.052], [-9.764, 3.036, 8.052], [-3.253, 6.074, 8.052], [-9.764, 6.074, 8.052], [-13.022, 9.114, 8.766], [-6.511, 9.114, 8.766], [-13.022, 3.038, 8.766], [-6.511, 3.038, 8.766], [-13.022, 6.076, 8.766], [-6.511, 6.076, 8.766], [0.0, 1.519, 10.04], [-6.511, 1.519, 10.04], [0.0, 4.557, 10.04], [-6.511, 4.557, 10.04], [0.0, 7.596, 10.04], [-6.511, 7.596, 10.04], [-3.256, 0.0, 10.04], [-9.767, 0.0, 10.04], [-3.256, 3.038, 10.04], [-9.767, 3.038, 10.04], [-3.256, 6.076, 10.04], [-9.767, 6.076, 10.04], [-1.971, 1.519, 10.04], [-8.483, 1.519, 10.04], [-1.971, 4.557, 10.04], [-8.483, 4.557, 10.04], [-1.971, 7.596, 10.04], [-8.483, 7.596, 10.04], [-4.54, 1.519, 10.04], [-11.052, 1.519, 10.04], [-4.54, 4.557, 10.04], [-11.052, 4.557, 10.04], [-4.54, 7.596, 10.04], [-11.052, 7.596, 10.04], [-13.022, 9.117, 11.327], [-6.511, 9.118, 11.329], [-13.022, 3.039, 11.305], [-6.511, 3.04, 11.323], [-13.022, 6.074, 11.326], [-6.511, 6.072, 11.331], [-3.27, 9.139, 11.999], [-9.754, 9.138, 12.001], [-3.269, 3.043, 12.039], [-9.754, 3.043, 12.039], [-3.272, 6.058, 11.999], [-9.752, 6.059, 12.0], [-3.25, 1.509, 13.366], [-9.773, 1.509, 13.366], [-3.25, 4.58, 13.363], [-9.773, 4.58, 13.362], [-3.27, 7.599, 13.226], [-9.755, 7.598, 13.228], [-13.023, 9.128, 13.311], [-6.512, 9.125, 13.305], [-13.022, 3.04, 13.259], [-6.512, 3.038, 13.278], [-13.024, 6.07, 13.312], [-6.512, 6.072, 13.312], [-5.23, 1.521, 13.324], [-11.752, 1.531, 13.29], [-5.232, 4.561, 13.338], [-11.754, 4.552, 13.292], [-5.242, 7.597, 13.298], [-11.754, 7.598, 13.29], [-1.271, 1.531, 13.289], [-7.793, 1.522, 13.324], [-1.27, 4.551, 13.292], [-7.791, 4.56, 13.336], [-1.271, 7.599, 13.282], [-7.781, 7.597, 13.297], [-3.151, 9.034, 14.565], [-9.87, 9.035, 14.568], [-3.168, 3.048, 14.616], [-9.854, 3.048, 14.615], [-3.139, 6.167, 14.569], [-9.881, 6.166, 14.57], [-10.749, 7.632, 16.45], [-6.502, 7.761, 17.235], [-15.281, 7.635, 16.44], [-10.829, 12.233, 16.817], [-6.505, 12.319, 17.274], [-15.205, 12.232, 16.815], [-13.017, 9.893, 19.614], [-8.761, 9.981, 19.862], [-4.251, 9.982, 19.864], [-13.018, 5.473, 19.626], [-8.762, 5.48, 19.858], [-4.25, 5.478, 19.861], [-10.847, 7.724, 22.65], [-6.506, 7.724, 22.65], [-15.188, 7.724, 22.65], [-10.847, 12.282, 22.65], [-6.506, 12.282, 22.65], [-15.188, 12.282, 22.65], [-13.017, 10.003, 25.683], [-8.676, 10.003, 25.683], [-4.336, 10.003, 25.683], [-13.017, 5.446, 25.683], [-8.676, 5.446, 25.683], [-4.336, 5.446, 25.683]]}, "notes_on_the_results": {"warnings": ["By PET-MAD's energies of known phases, these two would react, by 0.32 eV an atom. This is their contact before any new phase has grown."]}, "run_times": ["search of a film's placings with PET-MAD (132 atoms): 169 s on 16 vCPUs (AMD EPYC).", "r²SCAN+rVV10 relaxation of a slab, 5 runs (24 to 132 atoms): 25 to 519 s each on 16 vCPUs (AMD EPYC).", "r²SCAN+rVV10 levels of a slab (132 atoms): 72 s on 16 vCPUs (AMD EPYC)."]}